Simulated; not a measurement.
{"title": "Selective deposition: binding and first reactions of benzaldehyde on amorphous SiO₂ with 4.1 OH per nm²", "notation": "A star marks what is bound to the surface. ·H marks a molecule or ligand that has taken up a hydrogen.", "series": [{"series": "Selective deposition: benzaldehyde on each surface", "what_changes": "the surface"}, {"series": "Selective deposition: each inhibitor on amorphous SiO₂ with 4.1 OH per nm²", "what_changes": "the inhibitor"}], "method": {"slab": "The slab was cut from a glass that the learned potential PET-MAD-S 1.6 quenched from the melt, and that r²SCAN+rVV10 relaxed to zero stress. Its lower part is held, and the cut bonds there are capped with H or OH. That potential chose which silanols to condense, and annealed the top, and r²SCAN+rVV10 then chose among several forms. For this record DFT relaxed all but the 34 held atoms of the slab's 101 (Si₂₉H₁₂O₆₀), in a periodic cell of 12.05 by 12.04 Å at 91° (1.45 nm²) that is 32.5 Å high.", "dft": "Plane-wave PAW DFT, with a cutoff of 540 eV (around which the plane waves fade out), the Γ point alone, Gaussian smearing of 0.01 eV and a dipole correction. Each gas is one molecule in a box, at the same cutoff. Structures were converged on r²SCAN+rVV10's own forces, to 0.03 eV/Å unless a doubt says otherwise, by our optimiser, in which a learned potential only chooses the next point. Each energy is then a single point with a search for lower electronic states, magnetic ones included. The values in HSE06-D3(BJ), optB88-vdW, rev-vdW-DF2 and ωB97M-V are such single points on r²SCAN+rVV10's structures, and not those methods' own minima or saddles.", "search_for_poses": "Poses of the whole molecule were proposed by the learned potential PET-MAD-S 1.6.0 and another learned potential, from 240 starts and by brief heating. DFT relaxed 6 of the lowest. The bound state is the lowest that stayed whole, of those and of the reactions' own starts, and a lower one may exist.", "search_for_reactions": "The sorts of reaction were chosen by rule, from the molecule's groups and the face's sites. Each was searched with the potential PET-MAD (PET-MAD-S 1.6, learned from r²SCAN without spin), with D3(BJ) added, from many docked starts at a few sites of each kind and from the lowest poses, by climbing from half-made bonds and by driving them. A second search with a learned potential proposed further paths. DFT followed the likeliest paths of the likeliest sorts, going by their tops and by how firmly their products are held. A product is its own path's, and a lower one may lie at another site. A saddle has a negative curvature in DFT, and was followed down on both sides. No barrier was searched for between the gas, the bound state and a path's own start. A lower path, or another reaction altogether, may exist.", "warnings": "The optimiser's points go through the program's interface for dynamics, which can warn of a trajectory's energy whenever the search jumps to an unrelated structure. A real change of electronic state at a given structure shows against its single point, and is then listed as a doubt.", "states": "All of these are r²SCAN+rVV10's, unless a key names another method. An atom's number is its place in the cell, and a bonded neighbour is any atom within about 1.3 times the sum of the covalent radii, which at a saddle can be a mere contact. Energies count from the surface before the step, with any arriving gas far away. An imaginary wavenumber is from DFT's curvature along a direction that the optimiser's model gave, so its size is a lower limit. A slab's gap and edges are those of the whole thin slab at its k-points, surface states and underside included, so they aren't the material's own. Where a molecule has no bound empty level, its LUMO is a state of its box. The dipole is the whole cell's, and is positive where its positive end is on top. Lists of vibrations hold the other atoms still, and so can give a smaller imaginary one. Positions are those of the molecule and the atoms that hold it, with the vacuum along +z."}, "known_errors": ["This method's transition states missed our check against measurements: r²SCAN+rVV10 put 18 of 19, mostly of small molecules on silicon and metals, lower against the gas than experiments do, and was off by 0.38 eV on average (76% of their mean size, or 3.7 decades in a rate at 250 °C), and rev-vdW-DF2 by 0.30 eV (59%). A second check judged r²SCAN+rVV10's mean errors by pass marks that we fixed beforehand. Its measurements are mostly of small molecules, and its desorptions mostly of weakly bound ones, near 200 K. The 55 free-energy barriers to desorption from metals were 22% off, mostly too high, which passes, but is no better than guessing one value for all (rev-vdW-DF2 was 30% off, mostly too low, and misses). Without Au and Ag r²SCAN+rVV10's error is 32%, which would miss. The 31 on bare oxides and graphite were 18% off, which passes (rev-vdW-DF2 was 29% off, and misses). The 20 prefactors of desorption were 1.5 decades off, mostly too high, which only just passes, but is no better than guessing one value for all. The 16 free-energy barriers to a first reaction on metals were 26% off, mostly too low, which misses (rev-vdW-DF2 was 26% off, mostly too low, and misses). The 14 free-energy barriers to a layer's decomposition on metals were 51% off, mostly too high, which misses, and is no better than guessing one value for all (rev-vdW-DF2 was 50% off, and misses). The worst was four times too high, in a perfect layer that left its fragments no free site, and 3 more layers gave no value. The 10 chances that a precursor reacts at a collision were 4.2 decades off, too high in 8, which misses, and is no better than guessing one value for all (rev-vdW-DF2 was 4.0 decades off, too high in 8, and misses). About half of those references are our estimates from the dose that saturates a face, whereas the calculation is for its best site. The 12 chances that H₂ or CH₄ reacts at a collision with a metal were 1.6 decades off, too high in 12, which passes (rev-vdW-DF2 was 1.0 decades off, too high in 10, and passes). The 43 full layers' densities were 27% off, which misses. On metals the outcome was right for 42 of 43 molecules that react on heating, and 18 of 27 that leave whole, which misses. Another 5 of its slowest cases hadn't ended. No rate was checked for a precursor of Mo, Ru or Hf, on a native oxide, or for any precursor on a layer.", "In r²SCAN+rVV10, 39 bound states moved by 0.02 eV on average (1% of the binding), and by 0.2 eV at most. The tops of 34 fastest reactions moved by 0.11 eV (11% of the barrier): four were lower by 0.1 to 0.5 eV, and three were higher, the worst by 0.8 and 1.2 eV. Once a slower reaction's top fell by 0.5 eV, which made it the fastest. Both searches share their potentials and their rules for sites, so they can miss the same path.", "Outside the rates, energies are electronic ones, extrapolated to no smearing, with no zero-point, thermal or entropy terms and no spin–orbit coupling. They hold for this slab and coverage, and the slab's size wasn't varied for this case.", "The face is one ideal slab, without steps, defects or impurities other than any that its description names, and it carries one such molecule in each cell.", "These are calculated steps on ideal slabs, and no forecast of whether or where a film grows, even where the methods agree. A rule that we built on such steps called 22 of 50 published cases of selective deposition rightly (44%), where always saying “no selectivity” gets 25.", "The SiO₂ slab isn't in its lowest form. The values here count from the slab as it was prepared, unless they say otherwise."], "doubts": ["This is one patch of 1.5 nm² of one glass, whose sites differ from each other and from other patches'. It has strained small rings, and hollows about 5 Å deep."], "binding": {"value": {"quantity": "adsorption energy, which is negative where it binds. With its sign turned it's the barrier to desorption, if none lies in the way of adsorption", "eV": {"r²SCAN+rVV10": -1.34, "HSE06-D3(BJ)": -1.42, "optB88-vdW": -1.52, "rev-vdW-DF2": -1.26, "ωB97M-V": -1.31}, "agreement": "The slab's 5 methods with dispersion agree on the sign, and span 0.26 eV, or 19% of r²SCAN+rVV10's value."}, "relaxed_poses_above_the_lowest_in_r²SCAN+rVV10_eV": "0.00 (it reacted), 0.03 (it reacted), 0.05, 0.05, 0.05, 0.60. These are the relaxations' own energies, before any search for a lower magnetic state.", "held_by": "2 hydrogen bonds between its O and the face's H", "shortest_distances_Å": {"its O to the face's H": 1.7}, "states": {"the surface alone": {"bonded_neighbours_Å": {"H93": "O92 0.96", "H101": "O100 0.96"}, "bader_charges_e": {"H93": 0.61, "H101": 0.62}, "gap_eV": {"r²SCAN+rVV10": 6.22, "HSE06-D3(BJ)": 7.34}, "band_edges_from_the_vacuum_eV": {"r²SCAN+rVV10": {"highest_filled": -8.15, "lowest_empty": -1.93}, "HSE06-D3(BJ)": {"highest_filled": -9.09, "lowest_empty": -1.75}}, "dipole_e_Å": -0.49}, "the free molecule": {"bonded_neighbours_Å": {"O102": "C103 1.21"}, "bader_charges_e": {"O102": -1.16}, "homo_lumo_gap_eV": {"r²SCAN+rVV10": 3.49, "HSE06-D3(BJ)": 4.82}}, "the bound molecule": {"bonded_neighbours_Å": {"H93": "O92 0.98", "H101": "O100 0.98", "O102": "C103 1.23"}, "bader_charges_e": {"H93": 0.65, "H101": 0.66, "O102": -1.2, "sum over the atoms from the gas": 0.08}, "gap_eV": {"r²SCAN+rVV10": 3.66, "HSE06-D3(BJ)": 4.47}, "dipole_e_Å": -0.57}}, "vibrations": {"method": "r²SCAN+rVV10, harmonic, with imaginary wavenumbers written as negative", "moving_atoms": "C7H8O", "zero_point_energy_less_the_reactants_eV": 0.08, "wavenumbers_per_cm": [3351, 3224, 3205, 3186, 3179, 3170, 3151, 2961, 1666, 1628, 1604, 1520, 1481, 1418, 1386, 1343, 1255, 1193, 1186, 1115, 1041, 1040, 1036, 1025, 1018, 1003, 997, 963, 863, 858, 778, 738, 713, 698, 653, 624, 475, 448, 412, 289, 259, 170, 112, 94, 79, 59, 47, 31]}, "positions_Å": "O92 11.29 0.79 15.76; H93 11.70 1.66 15.96; O100 11.06 5.34 15.90; H101 11.69 4.59 15.99; O102 12.59 3.15 16.06; C103 13.76 3.11 15.69; C104 14.69 4.21 15.81; C105 15.90 4.16 15.09; C106 16.76 5.24 15.14; C107 16.45 6.34 15.92; C108 15.27 6.38 16.66; C109 14.39 5.33 16.60; H110 14.15 2.19 15.22; H111 16.13 3.29 14.49; H112 17.68 5.21 14.56; H113 17.15 7.17 15.97; H114 15.05 7.24 17.28; H115 13.47 5.34 17.18"}, "reactions": [{"sort": "addition of the face's O–H across its C=O bond", "equation": "O–H* + benzaldehyde → O–(benzaldehyde·H)*", "reacting_bonds": {"where_the_path's_search_began": "at an OH bonded to one Si, with that group's own hydrogen", "bonds_to_form": ["H101–O102", "C103–O100"], "bonds_to_break": ["O100–H101"]}, "outcome": "One saddle was found on the path. The product has a lower form, which a learned potential found and DFT relaxed, and the way to it wasn't calculated. The reaction energy is that form's.", "values": [{"quantity": "barrier, from the bound molecule to the highest saddle", "eV": {"r²SCAN+rVV10": 1.45, "HSE06-D3(BJ)": 1.52, "optB88-vdW": 1.35, "rev-vdW-DF2": 1.34, "ωB97M-V": 1.54}, "agreement": "The slab's 5 methods with dispersion span 0.20 eV, or 14% of r²SCAN+rVV10's value."}, {"quantity": "energy of the highest saddle, from the reactants apart", "eV": {"r²SCAN+rVV10": 0.11, "HSE06-D3(BJ)": 0.1, "optB88-vdW": -0.18, "rev-vdW-DF2": 0.07, "ωB97M-V": 0.23}, "agreement": "The slab's 5 methods with dispersion disagree on the sign, and span 0.41 eV, or 373% of r²SCAN+rVV10's value."}, {"quantity": "reaction energy with all the products on the surface, from the reactants apart", "eV": {"r²SCAN+rVV10": -0.96, "HSE06-D3(BJ)": -1.09, "optB88-vdW": -1.01, "rev-vdW-DF2": -0.83, "ωB97M-V": -1.03}, "agreement": "The slab's 5 methods with dispersion agree on the sign, and span 0.26 eV, or 27% of r²SCAN+rVV10's value."}], "states": [{"state": "the path's start", "is": "a minimum", "energy_eV": -1.34, "lengths_Å": {"H101–O102": 1.7, "C103–O100": 3.51, "O100–H101": 0.98}, "bonded_neighbours_Å": {"O100": "H101 0.98, Si79 1.62", "H101": "O100 0.98", "O102": "C103 1.23", "C103": "H110 1.10, O102 1.23, C104 1.44"}, "bader_charges_e": {"O100": -1.5, "H101": 0.66, "O102": -1.2, "C103": 0.96, "sum over the atoms from the gas": 0.08}, "gap_eV": {"r²SCAN+rVV10": 3.65, "HSE06-D3(BJ)": 4.46}, "dipole_e_Å": -0.58}, {"state": "the saddle", "is": "a saddle", "energy_eV": 0.11, "lengths_Å": {"H101–O102": 0.98, "C103–O100": 2.31, "O100–H101": 2.07}, "angles_deg": {"O100–H101–O102": 107, "H101–O100–C103": 49}, "imaginary_wavenumber_per_cm": 112, "bonded_neighbours_Å": {"O100": "Si79 1.58", "H101": "O102 0.98", "O102": "H101 0.98, C103 1.30", "C103": "H110 1.08, O102 1.30, C104 1.42"}, "bader_charges_e": {"O100": -1.52, "H101": 0.64, "O102": -1.17, "C103": 0.79, "sum over the atoms from the gas": 0.18}, "gap_eV": {"r²SCAN+rVV10": 3.06, "HSE06-D3(BJ)": 3.98}, "dipole_e_Å": -0.17}, {"state": "the path's end", "is": "a minimum", "energy_eV": -0.66, "lengths_Å": {"H101–O102": 0.96, "C103–O100": 1.46, "O100–H101": 2.53}, "bonded_neighbours_Å": {"O100": "C103 1.46, Si79 1.63", "H101": "O102 0.96", "O102": "H101 0.96, C103 1.39", "C103": "H110 1.09, O102 1.39, O100 1.46, C104 1.50"}, "bader_charges_e": {"O100": -1.41, "H101": 0.58, "O102": -1.13, "C103": 1.03, "sum over the atoms from the gas": 0.05}, "gap_eV": {"r²SCAN+rVV10": 4.78, "HSE06-D3(BJ)": 5.41}, "dipole_e_Å": -0.37}, {"state": "the settled product", "bonded_neighbours_Å": {"O100": "C103 1.42, Si79 1.63", "H101": "O102 0.97", "O102": "H101 0.97, C103 1.42", "C103": "H110 1.09, O102 1.42, O100 1.42, C104 1.50"}, "bader_charges_e": {"O100": -1.43, "H101": 0.59, "O102": -1.13, "C103": 1.03}, "gap_eV": {"r²SCAN+rVV10": 5.01, "HSE06-D3(BJ)": 5.66}, "dipole_e_Å": -0.41}], "vibrations_at_its_top": {"method": "r²SCAN+rVV10, harmonic, with imaginary wavenumbers written as negative", "moving_atoms": "C7H7O2", "zero_point_energy_less_the_reactants_eV": 0.09, "wavenumbers_per_cm": [3595, 3193, 3187, 3180, 3172, 3172, 3158, 1632, 1601, 1570, 1513, 1481, 1400, 1365, 1343, 1283, 1246, 1197, 1189, 1112, 1046, 1041, 1016, 1011, 988, 967, 863, 835, 816, 787, 693, 644, 623, 581, 512, 445, 405, 371, 344, 263, 227, 149, 110, 90, 54, 44, 37, -112]}, "positions_Å": {"the saddle": "Si79 11.18 6.54 14.86; O100 11.09 5.27 15.79; H101 11.69 5.07 17.76; O102 12.66 4.99 17.75; C103 12.95 4.26 16.71; C104 14.24 4.36 16.13; C105 15.08 5.46 16.39; C106 16.31 5.54 15.78; C107 16.72 4.51 14.93; C108 15.91 3.41 14.68; C109 14.66 3.34 15.26; H110 12.28 3.46 16.41; H111 14.72 6.25 17.05; H112 16.97 6.38 15.96; H113 17.69 4.58 14.44; H114 16.25 2.62 14.01; H115 14.00 2.50 15.05", "the settled product": "Si79 11.22 6.64 14.86; O100 11.19 5.41 15.93; H101 11.53 3.51 17.65; O102 11.15 3.31 16.78; C103 11.79 4.12 15.82; C104 13.29 4.15 16.00; C105 13.95 5.22 16.58; C106 15.34 5.18 16.73; C107 16.05 4.06 16.30; C108 15.39 2.99 15.73; C109 14.01 3.03 15.57; H110 11.53 3.68 14.86; H111 13.40 6.09 16.91; H112 15.86 6.02 17.17; H113 17.13 4.02 16.43; H114 15.94 2.12 15.40; H115 13.48 2.19 15.12"}}, {"sort": "a reaction in which the face's O–Si bond parts", "equation": "benzaldehyde → C₇H₆O*, with new covalent bonds", "reacting_bonds": {"where_the_path's_search_began": "as in a pose that reacted while it was relaxed", "bonds_to_form": ["C103–O66", "O102–Si71"], "bonds_to_break": ["O66–Si71"]}, "outcome": "One saddle was found on the path.", "values": [{"quantity": "barrier, from the bound molecule to the highest saddle", "eV": {"r²SCAN+rVV10": 2.04, "HSE06-D3(BJ)": 2.19, "optB88-vdW": 2.13, "rev-vdW-DF2": 2.02, "ωB97M-V": 2.07}, "agreement": "The slab's 5 methods with dispersion span 0.17 eV, or 8% of r²SCAN+rVV10's value."}, {"quantity": "energy of the highest saddle, from the reactants apart", "eV": {"r²SCAN+rVV10": 0.7, "HSE06-D3(BJ)": 0.77, "optB88-vdW": 0.6, "rev-vdW-DF2": 0.76, "ωB97M-V": 0.76}, "agreement": "The slab's 5 methods with dispersion agree on the sign, and span 0.17 eV, or 24% of r²SCAN+rVV10's value."}, {"quantity": "reaction energy with all the products on the surface, from the reactants apart", "eV": {"r²SCAN+rVV10": -1.39, "HSE06-D3(BJ)": -1.48, "optB88-vdW": -1.41, "rev-vdW-DF2": -1.21, "ωB97M-V": -1.48}, "agreement": "The slab's 5 methods with dispersion agree on the sign, and span 0.27 eV, or 19% of r²SCAN+rVV10's value."}], "notes": ["Where two minima follow each other on the path, the saddle between them wasn't located. They can differ in conformation or in bonding."], "states": [{"state": "the saddle", "is": "a saddle", "energy_eV": 0.7, "lengths_Å": {"C103–O66": 1.92, "O102–Si71": 1.93, "O66–Si71": 1.83}, "angles_deg": {"Si71–O66–C103": 88, "O66–Si71–O102": 75}, "imaginary_wavenumber_per_cm": 239, "bonded_neighbours_Å": {"O66": "Si57 1.67, Si71 1.83", "Si71": "O78 1.63, O65 1.64, O92 1.65, O66 1.83, O102 1.93", "O102": "C103 1.29, Si71 1.93", "C103": "H110 1.10, O102 1.29, C104 1.47"}, "bader_charges_e": {"O66": -1.51, "Si71": 3.35, "O102": -1.34, "C103": 0.93, "sum over the atoms from the gas": -0.12}, "gap_eV": {"r²SCAN+rVV10": 3.99, "HSE06-D3(BJ)": 4.79}, "dipole_e_Å": 0.0}, {"state": "the path's end", "is": "a minimum", "energy_eV": -1.39, "lengths_Å": {"C103–O66": 1.4, "O102–Si71": 1.64, "O66–Si71": 3.36}, "bonded_neighbours_Å": {"O66": "C103 1.40, Si57 1.62", "Si71": "O78 1.59, O65 1.61, O92 1.64, O102 1.64", "O102": "C103 1.43, Si71 1.64", "C103": "H110 1.09, O66 1.40, O102 1.43, C104 1.51"}, "bader_charges_e": {"O66": -1.44, "Si71": 3.35, "O102": -1.41, "C103": 1.09, "sum over the atoms from the gas": -0.18}, "gap_eV": {"r²SCAN+rVV10": 5.16, "HSE06-D3(BJ)": 5.95}, "dipole_e_Å": -0.13}]}], "rates": {"about": "Rates are by transition-state theory, from each named method's energies on r²SCAN+rVV10's structures, with a value for each temperature. The spread is the range of the methods' logarithms. rev-vdW-DF2 and optB88-vdW are close kin, so their agreement shows little. Gases are ideal, with their translation, rigid rotation, symmetry number and spin. Calculated vibrations are r²SCAN+rVV10's harmonic ones, of the whole molecule and of the surface's light atoms that it engages. A small imaginary one counts as real, and any under 50 cm⁻¹ is raised to that. Every site is taken to cover 0.2 nm², to match the calculated one, to ignore its neighbours and to trap each molecule that strikes it while it's empty. Desorption follows from that by detailed balance. “At once” marks a constant over kT/h, about 10¹³ s⁻¹, where this theory fails and no spread is given. A reaction's rate is how fast an unreacted site is converted for good, if that were its only reaction. A product can fall back until its by-product leaves, or until a further step uses it up, which is assumed to take a second. Only the time that a site spends unreacted is counted, so a rate can exceed that step's. The rate includes the wait for a molecule, so it can't exceed the collisions, and methods that all reach that limit may still differ on the barrier. Tunnelling, other conformers and a weakly bound molecule's free gliding are left out, so the spread isn't the whole error. These are single steps on an ideal face, and not rates of growth.", "celsius": [150, 250, 350, 450], "gas_pressure_Pa": 10, "log10_collisions_with_a_site_per_second": [4.4, 4.3, 4.3, 4.3], "the_whole_molecule": {"vibrations": "calculated", "entropy_of_adsorption_J_per_mol_K_at_250_C_and_1_bar": -199, "desorption": {"log10_prefactor_per_second_at_250_C": 18.5, "arrhenius_activation_energy_eV_at_250_C": {"r²SCAN+rVV10": 1.23, "rev-vdW-DF2": 1.15, "optB88-vdW": 1.41, "HSE06-D3(BJ)": 1.31, "ωB97M-V": 1.2}, "log10_rate_constant_per_second": {"r²SCAN+rVV10": [3.9, 6.7, 8.6, 9.9], "rev-vdW-DF2": [4.7, 7.4, 9.2, 10.4], "optB88-vdW": [1.6, 4.9, 7.1, 8.6], "HSE06-D3(BJ)": [2.9, 5.9, 7.9, 9.3], "ωB97M-V": [4.1, 6.9, 8.8, 10.1], "spread": [3.1, 2.5, 2.1, 1.8]}}, "log10_share_of_sites_taken_if_it_did_not_react": {"r²SCAN+rVV10": [-0.1, -2.3, -4.3, -5.6], "rev-vdW-DF2": [-0.5, -3.0, -4.8, -6.1], "optB88-vdW": [0.0, -0.6, -2.7, -4.3], "HSE06-D3(BJ)": [0.0, -1.5, -3.6, -5.1], "ωB97M-V": [-0.2, -2.6, -4.4, -5.8], "spread": [0.5, 2.4, 2.1, 1.8]}}, "reactions": [{"equation": "O–H* + benzaldehyde → O–(benzaldehyde·H)*", "note": "By r²SCAN+rVV10 at 150 °C its product mostly falls back, so its rate rests on the assumed further step, and would be higher if that is quicker.", "vibrations": "calculated", "over_its_transition_state_from_the_bound_molecule": {"log10_prefactor_per_second_at_250_C": 12.9, "arrhenius_activation_energy_eV_at_250_C": {"r²SCAN+rVV10": 1.49, "rev-vdW-DF2": 1.37, "optB88-vdW": 1.38, "HSE06-D3(BJ)": 1.56, "ωB97M-V": 1.58}, "log10_rate_constant_per_second": {"r²SCAN+rVV10": [-4.8, -1.4, 0.9, 2.6], "rev-vdW-DF2": [-3.4, -0.3, 1.8, 3.3], "optB88-vdW": [-3.5, -0.4, 1.7, 3.3], "HSE06-D3(BJ)": [-5.7, -2.1, 0.3, 2.0], "ωB97M-V": [-5.9, -2.3, 0.2, 1.9], "spread": [2.5, 2.0, 1.6, 1.4]}}, "log10_reverse_rate_constant_per_second": {"r²SCAN+rVV10": [1.3, 3.7, 5.4, 6.6], "rev-vdW-DF2": [3.4, 5.4, 6.7, 7.7], "optB88-vdW": [4.2, 6.1, 7.3, 8.2], "HSE06-D3(BJ)": [-0.1, 2.5, 4.4, 5.7], "ωB97M-V": [-0.9, 1.9, 3.8, 5.2], "spread": [5.1, 4.2, 3.5, 3.0]}, "log10_rate_of_first_reaching_its_product_per_site_per_second": {"r²SCAN+rVV10": [-4.9, -3.7, -3.3, -3.1], "rev-vdW-DF2": [-3.9, -3.4, -3.0, -2.8], "optB88-vdW": [-3.5, -1.0, -1.0, -1.0], "HSE06-D3(BJ)": [-5.7, -3.6, -3.3, -3.0], "ωB97M-V": [-6.1, -4.8, -4.3, -3.9], "spread": [2.6, 3.8, 3.3, 2.9]}, "log10_rate_per_site_per_second_if_it_were_the_only_reaction": {"r²SCAN+rVV10": [-6.3, -7.5, -8.7, -9.6], "rev-vdW-DF2": [-7.3, -8.7, -9.8, -10.5], "optB88-vdW": [-7.7, -7.1, -8.3, -9.3], "HSE06-D3(BJ)": [-5.9, -6.2, -7.6, -8.7], "ωB97M-V": [-6.1, -6.8, -8.1, -9.1], "spread": [1.8, 2.5, 2.2, 1.8]}}, {"equation": "benzaldehyde → C₇H₆O*, with new covalent bonds", "vibrations": "calculated", "over_its_transition_state_from_the_bound_molecule": {"log10_prefactor_per_second_at_250_C": 12.4, "arrhenius_activation_energy_eV_at_250_C": {"r²SCAN+rVV10": 2.03, "rev-vdW-DF2": 2.01, "optB88-vdW": 2.12, "HSE06-D3(BJ)": 2.18, "ωB97M-V": 2.07}, "log10_rate_constant_per_second": {"r²SCAN+rVV10": [-11.7, -7.1, -4.0, -1.7], "rev-vdW-DF2": [-11.5, -6.9, -3.8, -1.6], "optB88-vdW": [-12.8, -8.0, -4.7, -2.3], "HSE06-D3(BJ)": [-13.5, -8.6, -5.2, -2.8], "ωB97M-V": [-12.2, -7.5, -4.3, -1.9], "spread": [2.0, 1.7, 1.4, 1.2]}}, "log10_reverse_rate_constant_per_second": {"r²SCAN+rVV10": [-10.9, -6.2, -3.0, -0.7], "rev-vdW-DF2": [-9.4, -5.0, -2.0, 0.1], "optB88-vdW": [-9.9, -5.5, -2.4, -0.2], "HSE06-D3(BJ)": [-12.8, -7.8, -4.3, -1.9], "ωB97M-V": [-12.6, -7.6, -4.2, -1.8], "spread": [3.4, 2.8, 2.3, 2.0]}, "log10_chance_that_a_colliding_molecule_reacts_before_it_leaves": {"r²SCAN+rVV10": [-15.6, -13.8, -12.5, -11.7], "rev-vdW-DF2": [-16.3, -14.3, -13.0, -12.4], "optB88-vdW": [-14.4, -12.8, -11.7, -11.1], "HSE06-D3(BJ)": [-16.4, -14.5, -13.1, -12.1], "ωB97M-V": [-16.3, -14.4, -13.0, -12.0], "spread": [2.0, 1.7, 1.4, 1.3]}, "log10_rate_per_site_per_second_if_it_were_the_only_reaction": {"r²SCAN+rVV10": [-11.9, -9.5, -8.2, -7.4], "rev-vdW-DF2": [-12.0, -10.0, -8.7, -8.1], "optB88-vdW": [-12.8, -8.6, -7.4, -6.9], "HSE06-D3(BJ)": [-13.6, -10.1, -8.8, -7.8], "ωB97M-V": [-12.3, -10.0, -8.7, -7.7], "spread": [1.7, 1.5, 1.4, 1.2]}}]}, "run_times": ["placing of the adsorbate's starts, by geometry alone: 5 s on 4 vCPUs (Intel Xeon).", "relaxations with a learned potential, and not DFT, 2 runs (115 atoms): 2 to 55 s each on one shared H100.", "anneals by molecular dynamics, and relaxations with a learned potential, and not DFT, 3 runs (115 atoms): 42 to 75 s each on one shared H100.", "search for poses with the learned potential PET-MAD-S 1.6.0 and D3 (115 atoms): 2,087 s on 16 vCPUs (AMD EPYC).", "r²SCAN+rVV10 relaxation, with the learned potential PET-MAD choosing the steps, 11 runs (101 to 115 atoms): 36 to 233 s each on 16 vCPUs (AMD EPYC).", "r²SCAN+rVV10 single point, with a search for lower electronic states, 13 runs (101 to 115 atoms): 47 to 195 s each on 16 vCPUs (AMD EPYC, Intel Xeon).", "r²SCAN+rVV10 relaxation of a molecule in the DFT code, with the learned potential PET-MAD choosing the steps (14 atoms): 24 s on 8 vCPUs (AMD EPYC).", "r²SCAN+rVV10 single point of a molecule in the DFT code, with a search for lower electronic states (14 atoms): 40 s on 8 vCPUs (AMD EPYC).", "search for the step's paths with the learned potential PET-MAD and D3(BJ) (115 atoms): 2,993 s on 16 vCPUs (Intel Xeon).", "first guesses at the step's saddles with the learned potential PET-MAD and D3(BJ) (115 atoms): 739 s on 16 vCPUs (AMD EPYC).", "searches for saddles and their ends with a learned potential, and not DFT, 3 runs (115 atoms): 57 to 171 s each on one shared H100.", "turning groups about their bonds, with no energies: 2 s on 4 vCPUs (AMD EPYC).", "checks of the proposed structures with the learned potential PET-MAD and D3(BJ) (115 atoms): 169 s on 8 vCPUs (AMD EPYC).", "r²SCAN+rVV10 search for saddles and their ends in the DFT code, with the learned potential PET-MAD choosing the steps, 2 runs (115 atoms): 1,367 to 1,456 s each on 16 vCPUs (AMD EPYC, Intel Xeon).", "rev-vdW-DF2 single point, with a search for lower electronic states, 3 runs (101 to 115 atoms): 30 to 63 s each on 16 vCPUs (AMD EPYC).", "optB88-vdW single point, with a search for lower electronic states, 3 runs (101 to 115 atoms): 29 to 62 s each on 16 vCPUs (AMD EPYC).", "HSE06-D3(BJ) single point, with a search for lower electronic states (115 atoms): 16 s on one H100.", "ωB97M-V single point, with a search for lower electronic states (115 atoms): 32 s on one H100.", "rev-vdW-DF2 single point of a molecule in the DFT code, with a search for lower electronic states (14 atoms): 34 s on 8 vCPUs (AMD EPYC).", "optB88-vdW single point of a molecule in the DFT code, with a search for lower electronic states (14 atoms): 40 s on 8 vCPUs (Intel Xeon).", "HSE06-D3(BJ) single point of a molecule in the DFT code, with a search for lower electronic states (14 atoms): 36 s on 8 vCPUs (AMD EPYC).", "ωB97M-V single point of a molecule in the DFT code, with a search for lower electronic states (14 atoms): 171 s on 8 vCPUs (AMD EPYC).", "HSE06-D3(BJ) single point, with a search for lower electronic states, 2 runs (101 to 115 atoms): 13 to 16 s each on one H200.", "ωB97M-V single point, with a search for lower electronic states, 2 runs (101 to 115 atoms): 31 to 34 s each on one H200.", "rev-vdW-DF2 single points on 3 structures in the DFT code, with a search for lower electronic states, 2 runs (115 atoms): 185 to 240 s each on 16 vCPUs (AMD EPYC).", "optB88-vdW single points on 3 structures in the DFT code, with a search for lower electronic states, 2 runs (115 atoms): 152 to 267 s each on 16 vCPUs (AMD EPYC).", "HSE06-D3(BJ) single points on 3 structures in the DFT code, with a search for lower electronic states, 2 runs (115 atoms): 42 to 51 s each on one H200.", "ωB97M-V single points on 3 structures in the DFT code, with a search for lower electronic states (115 atoms): 98 s on one H100.", "ωB97M-V single points on 3 structures in the DFT code, with a search for lower electronic states (115 atoms): 109 s on one H200.", "r²SCAN+rVV10 force constants by finite differences in the DFT code, 15 runs (101 to 115 atoms): 98 to 1,484 s each on 16 vCPUs (AMD EPYC, Intel Xeon).", "r²SCAN+rVV10 force constants by finite differences in the DFT code (14 atoms): 543 s on 8 vCPUs (AMD EPYC)."]}